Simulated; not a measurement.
{"formula": "Sr2Rh4GaSb3", "space_group": "P-4m2", "property": "Bader charges", "method": {"name": "r²SCAN, with Bader's analysis of the density", "program": "our DFT code", "known_error": "In our tests on over 100 crystals, our DFT code's and VASP's mean charges of an element differed by 0.01 e in the median, and by about 0.3 e at most, in perchlorates, where our DFT code's match a calculation with all the electrons."}, "notes": ["Sites are numbered by element in the order of the structure's list, and are given only where an element's atoms differ by 0.05 e or more.", "A Bader charge is not an oxidation state: in a salt it's usually smaller, and in an alloy it also counts how the atoms share the space.", "Our own script averages the atoms' charges, and gives any maximum of the density on a bond between two like atoms of a non-metal or metalloid to those atoms.", "Electrons between the atoms, as in an electride, count as an atom's unless the density has a maximum there.", "The values leave out spin–orbit coupling."], "structure": {"cell": {"a": 4.439, "c": 10.762}, "sites": [["Sr", "2g", 0, 0.5, 0.2555], ["Rh", "1a", 0, 0, 0], ["Rh", "1b", 0.5, 0.5, 0], ["Rh", "2g", 0, 0.5, 0.6237], ["Ga", "1c", 0.5, 0.5, 0.5], ["Sb", "1d", 0, 0, 0.5], ["Sb", "2g", 0, 0.5, 0.8665]], "relaxed_in": "r²SCAN", "starting_structure": "a calculated one from the Alexandria database"}, "values": {"mean_charges_e": {"Sr": 1.4, "Rh": -0.8, "Ga": 0.3, "Sb": 0.03}, "charges_of_unlike_sites_e": {"Rh1": -0.58, "Rh2": -0.59, "Rh3": -1.01, "Sb1": 0.07, "Sb2": 0.01}, "mean_basin_volumes_Å3": {"Sr": 18.2, "Rh": 22.1, "Ga": 16.5, "Sb": 23.5}}, "ground_state": {"method": "r²SCAN", "program": "our DFT code", "energy_above_hull_meV_per_atom": 17, "magnetic_order": "none"}, "run_times": {"this_property": ["Our DFT code, r²SCAN single point with Bader charges (10 atoms, 512 k-points): 53 s on 4 vCPUs (AMD EPYC)."]}}